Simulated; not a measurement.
{"material": "amorphous SiO₂/largely crystalline HfO₂ with an oxide layer of 50% Ga and 50% Mo", "family": "dipole layers between amorphous silica and largely crystalline hafnia", "design": {"dopant": "Ga", "codopant": "Mo", "share": 50}, "added_cations_1e14_per_cm2": {"Ga": 3.63, "Mo": 3.63}, "method": "Learned potentials made this structure. NEP89 quenched the two films, and PET-MAD relaxed them, and then, with every mass set to 25 u, melted the middle of the stack at 5000 K, held it at 3200 K for 4.5 ps, cooled it to 1400 K in 9 ps and then to 100 K, and relaxed it. r²SCAN at 500 eV (PAW, Γ point, dipole correction) then relaxed it for up to 12 steps, towards 0.12 eV/Å. Atoms tagged 0 stayed where the potentials put them, and those tagged 2 moved as one body. The undoped stacks' and crystalline oxides' values were calculated beforehand in the DFT code, with the same PAW files. A threshold shift is the vacuum step of a blank, which is the same stack with a layer of HfO₂, less this stack's.", "check_against_measurements": "This method missed its check: for six elements, differences between mean shifts were 0.32 V off, where 0.25 was allowed and predicting no change gives 0.44. That supports a large change's direction, and not its size. The other quantities are unchecked. No measured shift was compared for Ga. No measured shift was compared for Mo.", "limits": "There is no silicon channel, gate metal or fixed charge, and the layer was put at the interface by hand. The potentials have no explicit long-range electrostatics. PET-MAD's energies favour large dipoles more than r²SCAN's do, so it probably exaggerates differences between layers. The slab's free faces can set its gap. The melt's height is fixed by an assumed volume for each oxide, which the added thickness mostly repeats.", "note": "This is one small glass. Its step scatters from glass to glass by 0.6 to 1.2 V, depending on the layer, so only the mean of many is a prediction. A state's shares are as the DFT code divides it among the atoms, and another division would give other shares.", "zero_of_the_shifts": "The blank only adds HfO₂ to HfO₂, which should shift nothing, yet its vacuum step lies 0.26 ± 0.05 V from that of the stack with no layer, for an unknown cause. So the zero of these shifts is unsure by about that much, and those from the blank were mostly more negative than the measured ones.", "threshold_shift_of_all_cells_V": {"mean": -0.004, "standard_error": 0.075, "cells": 128, "mean_from_the_stack_with_no_layer": 0.261}, "r2SCAN": {"vacuum_step_hafnia_less_silica_eV": 1.188, "slab_gap_eV": 1.849, "highest_filled_state_shares": {"O": 0.96, "Si": 0.0, "Hf": 0.03, "Mo": 0.01, "Ga": 0.0}, "lowest_empty_state_shares": {"O": 0.53, "Si": 0.47, "Hf": 0.0, "Mo": 0.0, "Ga": 0.0}, "threshold_shift_V": -2.978, "largest_force_left_eV_per_angstrom": 0.119, "dopants": {"Ga": {"effective_coordination_number": 4.21, "oxygen_bond_angstrom": 1.863, "share_of_its_oxygens_on_Si": 0.27, "share_of_its_oxygens_on_Hf": 0.67}, "Mo": {"effective_coordination_number": 3.97, "oxygen_bond_angstrom": 1.798, "share_of_its_oxygens_on_Si": 0.1, "share_of_its_oxygens_on_Hf": 0.6}}, "Si_O_Si_bridges": 44, "oxygens_on_one_Si": 7, "O_O_bonds": 0}, "structure_from_the_learned_potentials": {"cell_angstrom": [10.5, 10.5, 30.0], "elements": "O O Si O Si O Si O O O O Si O Si O O Si O O O O O O Si O O O O Si O O O Si Si Si O O Si O O Si O Si O O Si Si O O Si O Si Si O Si Si O O O O O O O O O O O Si O O Si Si Hf O O Hf O Hf Hf O O O O O O Hf O Hf O O O O O Hf Hf O Hf Hf O O Hf Hf O O Hf Hf Hf O O Hf O Hf O O O O O O Hf Hf O O O Hf O Hf O O O O O O O O O O O O Hf O O O Hf Hf O O O O O Mo O O O O O O O O Mo O Mo Ga O O Ga O Mo O Ga Ga", "tags": "11100011000100101010111111001111011110100100110001010000101110011011010122222211221222221121222212211121121121211122221212121121112111112112112111111111111111111111111111", "positions_angstrom": [[7.263, 3.188, 10.672], [6.383, 2.964, 13.199], [0.502, 6.232, 11.027], [10.055, 2.446, 9.205], [4.059, 4.326, 6.255], [10.076, 6.903, 8.047], [4.731, 6.593, 10.513], [0.613, 0.907, 17.523], [9.13, 8.247, 6.168], [6.52, 6.773, 8.01], [8.006, 0.011, 6.1], [4.444, 9.1, 11.815], [5.602, 4.932, 6.189], [1.937, 6.441, 5.947], [1.693, 5.781, 12.03], [5.473, 0.71, 6.837], [8.68, 6.13, 13.027], [7.048, 4.171, 8.242], [8.592, 1.862, 12.517], [9.766, 10.467, 7.953], [9.044, 0.39, 10.4], [5.264, 7.873, 9.671], [4.037, 10.077, 10.383], [3.124, 0.633, 9.639], [4.791, 3.373, 9.663], [1.11, 7.387, 10.021], [3.003, 5.303, 5.409], [2.064, 6.485, 7.572], [9.213, 0.462, 12.008], [8.394, 4.579, 12.598], [2.069, 3.465, 9.558], [2.23, 6.641, 14.784], [3.913, 1.186, 6.681], [7.469, 8.53, 11.89], [6.304, 4.068, 9.74], [4.281, 0.852, 15.045], [5.991, 5.516, 10.492], [9.46, 9.825, 6.463], [7.438, 7.165, 12.758], [7.665, 1.368, 8.295], [1.809, 9.397, 6.204], [7.8, 8.076, 10.318], [6.841, 5.403, 7.186], [6.835, 9.361, 8.213], [8.523, 9.589, 12.502], [0.517, 3.424, 10.083], [6.793, 7.977, 9.069], [0.389, 10.054, 5.679], [3.007, 0.001, 5.972], [3.672, 9.899, 14.729], [3.948, 2.685, 5.963], [3.441, 4.245, 9.288], [1.074, 7.456, 8.408], [0.328, 6.162, 5.642], [9.141, 1.09, 8.969], [9.542, 6.713, 6.52], [6.219, 9.567, 17.731], [3.537, 4.511, 7.736], [3.426, 4.272, 13.84], [6.038, 9.311, 11.933], [0.014, 4.959, 10.123], [3.166, 1.264, 8.127], [1.465, 8.93, 7.767], [0.601, 2.892, 11.608], [9.849, 6.716, 18.935], [2.218, 7.992, 5.442], [0.27, 0.442, 12.471], [7.654, 3.167, 12.259], [8.254, 5.712, 6.407], [1.891, 1.003, 10.52], [6.946, 0.243, 7.343], [1.386, 1.537, 12.066], [9.814, 8.85, 24.154], [2.81, 2.352, 22.585], [8.059, 4.756, 24.58], [8.062, 0.942, 23.065], [9.808, 2.354, 22.582], [4.561, 0.942, 23.068], [4.27, 2.264, 17.329], [7.736, 1.052, 20.837], [2.81, 7.6, 22.568], [1.062, 9.994, 24.586], [5.073, 8.697, 20.143], [8.065, 9.998, 24.586], [9.812, 5.073, 22.766], [6.312, 8.851, 24.158], [6.31, 10.327, 22.776], [1.064, 6.188, 23.048], [4.635, 4.339, 17.69], [2.736, 2.978, 18.818], [4.558, 9.998, 24.591], [0.643, 5.018, 17.143], [9.817, 7.6, 22.566], [2.812, 3.606, 24.166], [6.311, 3.609, 24.162], [8.06, 2.312, 24.537], [2.953, 1.157, 20.14], [9.81, 3.607, 24.164], [9.813, 10.327, 22.77], [5.06, 3.03, 15.637], [9.711, 8.056, 20.457], [3.945, 4.743, 19.542], [4.563, 2.31, 24.542], [8.23, 3.641, 20.582], [6.353, 7.089, 20.343], [1.062, 0.941, 23.064], [9.696, 1.287, 20.109], [7.64, 8.748, 20.287], [1.062, 7.552, 24.524], [6.49, 5.177, 17.428], [1.062, 4.75, 24.582], [6.33, 10.204, 19.718], [3.295, 0.583, 18.084], [2.566, 9.77, 20.183], [6.312, 5.074, 22.76], [8.065, 7.558, 24.519], [6.307, 2.353, 22.581], [2.814, 5.071, 22.768], [2.869, 7.871, 20.31], [8.062, 6.191, 23.046], [0.591, 4.399, 14.436], [4.563, 4.755, 24.582], [8.277, 6.252, 20.846], [2.812, 8.849, 24.156], [1.081, 1.364, 20.907], [6.256, 2.825, 20.507], [1.058, 2.307, 24.539], [4.434, 6.342, 20.877], [1.056, 7.315, 20.935], [9.49, 9.937, 16.008], [6.314, 7.604, 22.567], [0.337, 4.795, 20.385], [4.373, 3.354, 20.834], [5.826, 1.9, 18.723], [8.533, 4.846, 17.897], [2.528, 6.114, 19.108], [4.565, 7.557, 24.519], [4.001, 7.856, 17.69], [1.09, 2.942, 17.498], [2.812, 10.325, 22.772], [9.141, 6.16, 14.56], [4.869, 0.839, 20.877], [4.562, 6.19, 23.047], [9.479, 4.708, 15.908], [10.067, 9.88, 19.931], [2.548, 2.669, 16.142], [9.808, 6.722, 11.979], [2.316, 9.669, 15.544], [10.089, 2.95, 18.942], [9.294, 4.802, 19.697], [9.939, 2.725, 16.146], [6.028, 6.605, 16.046], [4.868, 8.891, 15.28], [3.614, 9.643, 13.077], [4.141, 7.481, 11.758], [7.491, 4.256, 15.786], [6.139, 4.815, 19.592], [8.458, 0.763, 18.312], [5.446, 8.15, 16.868], [7.686, 1.41, 15.676], [9.136, 0.941, 16.674], [6.698, 2.794, 14.972], [3.492, 5.687, 10.01], [6.489, 7.006, 18.351], [1.045, 6.61, 18.106], [1.474, 8.385, 18.161], [1.974, 5.289, 13.809], [2.564, 1.792, 13.055], [3.515, 2.478, 14.513], [1.899, 9.964, 17.321]]}, "structure_after_r2SCAN": {"cell_angstrom": [10.5, 10.5, 30.0], "elements": "O O Si O Si O Si O O O O Si O Si O O Si O O O O O O Si O O O O Si O O O Si Si Si O O Si O O Si O Si O O Si Si O O Si O Si Si O Si Si O O O O O O O O O O O Si O O Si Si Hf O O Hf O Hf Hf O O O O O O Hf O Hf O O O O O Hf Hf O Hf Hf O O Hf Hf O O Hf Hf Hf O O Hf O Hf O O O O O O Hf Hf O O O Hf O Hf O O O O O O O O O O O O Hf O O O Hf Hf O O O O O Mo O O O O O O O O Mo O Mo Ga O O Ga O Mo O Ga Ga", "tags": "11100011000100101010111111001111011110100100110001010000101110011011010122222211221222221121222212211121121121211122221212121121112111112112112111111111111111111111111111", "positions_angstrom": [[7.311, 3.125, 10.564], [6.299, 2.763, 12.964], [0.493, 6.245, 11.04], [10.055, 2.446, 9.205], [4.059, 4.326, 6.255], [10.076, 6.903, 8.047], [4.749, 6.551, 10.514], [0.491, 0.614, 17.265], [9.13, 8.247, 6.168], [6.52, 6.773, 8.01], [8.006, 0.011, 6.1], [4.421, 9.058, 11.79], [5.602, 4.932, 6.189], [1.937, 6.441, 5.947], [1.678, 5.901, 12.073], [5.473, 0.71, 6.837], [8.605, 6.08, 12.979], [7.048, 4.171, 8.242], [8.643, 1.868, 12.47], [9.766, 10.467, 7.953], [9.043, 0.366, 10.384], [5.259, 7.834, 9.653], [3.997, 10.015, 10.346], [3.07, 0.548, 9.6], [4.806, 3.345, 9.631], [1.092, 7.401, 10.015], [3.003, 5.303, 5.409], [2.064, 6.485, 7.572], [9.212, 0.437, 11.998], [8.276, 4.547, 12.507], [2.087, 3.419, 9.533], [2.15, 6.351, 14.969], [3.913, 1.186, 6.681], [7.437, 8.526, 11.896], [6.311, 4.036, 9.725], [4.104, 0.649, 15.074], [6.008, 5.477, 10.481], [9.46, 9.825, 6.463], [7.383, 7.152, 12.739], [7.665, 1.368, 8.295], [1.809, 9.397, 6.204], [7.787, 8.086, 10.318], [6.841, 5.403, 7.186], [6.835, 9.361, 8.213], [8.494, 9.584, 12.495], [0.541, 3.405, 10.081], [6.793, 7.977, 9.069], [0.389, 10.054, 5.679], [3.007, 0.001, 5.972], [3.569, 9.684, 14.653], [3.948, 2.685, 5.963], [3.453, 4.212, 9.289], [1.074, 7.456, 8.408], [0.328, 6.162, 5.642], [9.141, 1.09, 8.969], [9.542, 6.713, 6.52], [6.12, 9.232, 17.44], [3.537, 4.511, 7.736], [3.353, 4.147, 13.662], [6.009, 9.313, 11.903], [0.076, 4.949, 10.122], [3.166, 1.264, 8.127], [1.465, 8.93, 7.767], [0.635, 2.836, 11.583], [9.677, 6.439, 18.598], [2.218, 7.992, 5.442], [0.27, 0.388, 12.452], [7.625, 3.102, 12.165], [8.254, 5.712, 6.407], [1.786, 0.89, 10.408], [6.946, 0.243, 7.343], [1.389, 1.445, 11.977], [9.667, 8.567, 23.831], [2.664, 2.07, 22.263], [7.912, 4.474, 24.258], [7.916, 0.66, 22.743], [9.662, 2.072, 22.26], [4.414, 0.66, 22.746], [4.152, 1.925, 17.052], [7.592, 0.771, 20.5], [2.664, 7.318, 22.246], [0.915, 9.712, 24.263], [4.931, 8.392, 19.813], [7.918, 9.716, 24.264], [9.666, 4.79, 22.444], [6.166, 8.569, 23.835], [6.164, 10.045, 22.454], [0.917, 5.906, 22.726], [4.461, 4.033, 17.402], [2.586, 2.668, 18.551], [4.412, 9.715, 24.269], [0.497, 4.696, 16.926], [9.67, 7.318, 22.244], [2.666, 3.323, 23.844], [6.165, 3.326, 23.839], [7.913, 2.03, 24.215], [2.815, 0.94, 19.913], [9.664, 3.324, 23.842], [9.667, 10.044, 22.448], [5.01, 2.817, 15.378], [9.574, 7.771, 20.142], [3.812, 4.446, 19.262], [4.417, 2.028, 24.22], [8.076, 3.363, 20.319], [6.204, 6.792, 20.03], [0.916, 0.659, 22.742], [9.559, 0.989, 19.803], [7.49, 8.442, 19.975], [0.915, 7.27, 24.202], [6.3, 4.838, 17.084], [0.916, 4.468, 24.26], [6.191, 9.894, 19.418], [3.159, 0.314, 17.836], [2.462, 9.525, 19.889], [6.165, 4.791, 22.438], [7.918, 7.276, 24.197], [6.161, 2.071, 22.259], [2.667, 4.788, 22.446], [2.714, 7.618, 19.975], [7.916, 5.909, 22.724], [0.497, 4.226, 14.197], [4.417, 4.472, 24.26], [8.128, 5.959, 20.52], [2.665, 8.567, 23.834], [0.924, 1.086, 20.593], [6.124, 2.516, 20.196], [0.911, 2.025, 24.216], [4.296, 6.052, 20.56], [0.908, 7.006, 20.601], [9.443, 9.632, 15.676], [6.167, 7.321, 22.245], [0.17, 4.516, 20.036], [4.219, 3.002, 20.501], [5.721, 1.603, 18.381], [8.37, 4.538, 17.61], [2.413, 5.802, 18.79], [4.419, 7.275, 24.197], [3.882, 7.592, 17.374], [0.973, 2.646, 17.26], [2.665, 10.043, 22.45], [9.083, 6.033, 14.496], [4.766, 0.551, 20.554], [4.416, 5.907, 22.725], [9.367, 4.414, 15.691], [9.924, 9.585, 19.599], [2.417, 2.515, 15.87], [9.722, 6.675, 11.914], [2.203, 9.362, 15.4], [9.911, 2.648, 18.634], [9.109, 4.512, 19.396], [9.846, 2.424, 15.836], [5.834, 6.251, 15.715], [4.795, 8.652, 15.001], [3.512, 9.596, 12.979], [4.181, 7.428, 11.759], [7.409, 3.953, 15.478], [5.985, 4.505, 19.283], [8.348, 0.44, 17.963], [5.347, 7.82, 16.579], [7.617, 1.058, 15.32], [9.07, 0.625, 16.359], [6.631, 2.464, 14.73], [3.502, 5.652, 10.011], [6.344, 6.67, 18.016], [0.902, 6.296, 17.877], [1.392, 8.067, 17.992], [1.919, 5.169, 13.788], [2.69, 1.663, 12.805], [3.479, 2.339, 14.332], [1.776, 9.665, 17.18]]}, "run_times": ["melt and quench of 2 cells with the learned potential PET-MAD, 64 runs (170 atoms): 2,516 to 6,238 s each on 4 vCPUs (AMD EPYC, Intel Xeon).", "r²SCAN relaxation, 128 runs (170 atoms): 104 to 777 s each on 16 vCPUs (AMD EPYC, Intel Xeon).", "HSE06 single point, 4 runs (170 atoms): 717 to 987 s each on 16 vCPUs (AMD EPYC, Intel Xeon)."]}